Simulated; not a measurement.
{"formula": "Ag2PuCl6", "space_group": "P4_2/mnm", "property": "relaxed structure and formation energy", "method": {"name": "r²SCAN+U (U = 1 eV on Pu)", "program": "dft", "known_error": "On 18 oxides and halides of Np and Pu in our tests, each left out of the fit of its elements' energies, it missed measured formation enthalpies by 0.04 eV per atom on average, but, partly against estimated enthalpies, it put some halides 0.05 to 0.27 too low."}, "notes": ["A learned potential took the relaxation's first steps, and DFT finished it. No distortion of lower symmetry was looked for, except any that an order of spins or orbitals brings, so the crystal may be unstable against one.", "The values with spin–orbit coupling rest on a further run, with no atom moved and the spins started along c. All the others leave it out.", "The hull is built from a list of measured and predicted phases of these elements, in the same method. Most of those were relaxed by a learned potential and then loosely by DFT, which in a few left the potential's cell as it was.", "The energies of the metals with a U, and of O₂, F₂ and Cl₂, each have a shift that is fitted to measured formation enthalpies.", "The density takes Pu's mass number as 244.", "A label such as Cl1 counts that element's sites, in the structure's order.", "The formation energy is relative to fcc Ag, Pu's fitted energy and Cl₂'s fitted energy.", "The moments on plutonium are the spins alone, without the orbital moment, which opposes the spin and is usually as large or larger. The real moments on plutonium, and their order, may be quite different, or they may vanish.", "Plutonium has no stable isotope, so this crystal is radioactive.", "The formation energy isn't corrected for spin–orbit coupling.", "In our tests on NpO₂ and PuO₂, the gap in r²SCAN+U was 0.9 to 1.4 eV too narrow (against the measured gaps in McCleskey et al., J. Appl. Phys. 113, 013515, 2013).", "r²SCAN+U can choose the wrong magnetic order, or give one to a crystal that really has none."], "caution": "Some of these results are doubtful; see the notes after them.", "structure": {"cell": {"a": 6.361, "c": 11.967}, "sites": [["Ag", "4e", 0, 0, 0.334], ["Pu", "2a", 0, 0, 0], ["Cl", "4f", 0.2921, 0.2921, 0], ["Cl", "8j", 0.3013, 0.3013, 0.3388]], "relaxed_in": "r²SCAN+U (U = 1 eV on Pu)", "before_relaxation": {"source": "a calculated one from the Open Quantum Materials Database", "space_group": "P4_2/mnm", "cell": {"a": 6.398, "c": 11.885}, "sites": [["Ag", "4e", 0, 0, 0.3322], ["Pu", "2a", 0, 0, 0], ["Cl", "4f", 0.2895, 0.2895, 0], ["Cl", "8j", 0.2991, 0.2991, 0.3404]]}}, "values": {"formation_energy_eV_per_atom": -1.42, "energy_above_hull_meV_per_atom": 3, "band_gap_eV": 0.61, "gap_is_direct": false, "least_direct_gap_eV": 0.64, "density_g_per_cm3": 4.61, "volume_Å3_per_atom": 26.9, "magnetic_order": "ferromagnetic", "kind_of_order_is_decided_in_this_method": false, "net_moment_μB_per_formula_unit": 4.0, "band_gap_with_spin_orbit_eV": 0.72, "dimensions_of_bonding": 3, "is_polar": false, "nearest_neighbours_Å": {"Pu–Cl": 2.63, "Ag–Cl": 2.71}, "neighbours": {"Ag": "6 Cl (2 at 2.71 and 4 at 2.73 Å) [AgCl₆ octahedron, angles 82 to 96°]", "Pu": "6 Cl at 2.63 Å [PuCl₆ octahedron, angles 86 to 94°]", "Cl1": "1 Pu at 2.63 Å and 2 Ag at 2.73 Å", "Cl2": "1 Pu at 2.63 Å and 2 Ag at 2.71 and 2.73 Å"}, "shortest_distances_of_other_pairs_Å": {"Ag–Ag": 3.97, "Ag–Pu": 4.0}, "lowest_mixture_of_other_formulas": [{"formula": "Ag3Cl4", "space_group": "P-1", "share_of_atoms": 0.518, "formation_energy_eV_per_atom": -0.613, "structure_is_by_analogy": true}, {"formula": "PuCl3", "space_group": "P6_3/m", "share_of_atoms": 0.296, "formation_energy_eV_per_atom": -2.461, "structure_is_from": "the Materials Project"}, {"formula": "PuCl4", "space_group": "I4_1/a", "share_of_atoms": 0.185, "formation_energy_eV_per_atom": -2.027, "structure_is_by_analogy": true}], "energy_above_that_mixture_meV_per_atom": 3}, "notes_on_the_results": {"notes": ["Another state ties with parallel spins, which are shown by convention.", "The lowest orders that were compared lie within 1 meV per magnetic atom of each other, so in this method the crystal would order only below about 10 K, if at all, unless other pairs of spins couple more strongly.", "Through its 6 Cl, Ag shares edges with 1 Ag and 1 Pu, and corners with 4 Ag (Ag–Cl–Ag 130°) and 4 Pu. Through its 6 Cl, Pu shares edges with 2 Ag, and corners with 8 Ag.", "Another structure of this formula, one from Alexandria in space group Pnnm, lies 1 meV per atom above the crystal, which counts as a tie, and has nearly the same volume.", "The magnetic order is undecided, since the lowest states are too close to rank with confidence.", "An order of the f orbitals strains the crystal by up to 0.7% and shifts atoms by up to 0.04 Å, which is averaged out in the structure that is given.", "Occupations of the f shells' natural orbitals, out of 1 for each spin, with U = 1 eV on Pu: Pu, majority 0.99 × 4, 0.24, 0.22, 0.10 and minority 0.11, 0.10, 0.09, 0.03 × 3, 0.00. These 5f orbitals are found without spin–orbit coupling, which would mix them, so the real states are combinations of them.", "The electrons with a U may settle in several states, and this is the lowest that a search found in this cell. The orbitals with a U have less symmetry than the starting structure, and the atoms were free to follow.", "The band gap is indirect, from a point near k = (0.37, 0, 0.04) to R. At their nearest, the two edges' k-points lie 0.28 Å⁻¹ apart. Both edges of the gap belong to the majority spin. The least direct gap within one spin lies at a point near k = (0.42, 0, 0.08). Here k is in the reciprocal axes of the conventional cell."]}, "run_times": {"relaxation_and_ground_state": ["The learned potential PET-OMat, first guess at the structure, which DFT may not use (18 atoms): 8 s on 4 vCPUs (AMD EPYC).", "r²SCAN+U single point, 6 runs (18 atoms, spin-polarised): from 46 s (12 k-points, light settings) to 4.0 min (18 k-points) on 4 vCPUs (Intel Xeon), summing to 11 min.", "r²SCAN+U single point, 12 runs (spin-polarised): from 24 s (36 atoms, 24 k-points, light settings) to 2.0 min (18 atoms, 96 k-points) on 16 vCPUs, summing to 12 min.", "r²SCAN+U search for the lowest filling of the orbitals, 3 runs (18 atoms, 8 k-points, spin-polarised, light settings): 61 s to 11 min each on 4 vCPUs (Intel Xeon), summing to 14 min.", "r²SCAN+U relaxation, 5 runs (18 atoms, spin-polarised): from 2.9 min (48 k-points, 4 steps) to 9.1 min (48 k-points, 6 steps) on 16 vCPUs (Intel Xeon), summing to 24 min.", "r²SCAN+U single point with band energies, 4 runs (18 atoms, spin-polarised): from 53 s (96 k-points, bands at 65 k-points) to 2.5 min (96 k-points, bands at 92 k-points) on 16 vCPUs, summing to 6.7 min.", "r²SCAN+U+SOC single point with band energies, 2 runs (18 atoms, 36 k-points): 12 min (bands at 19 k-points) and 42 min (with a search for the band edges over many further k-points) on 16 vCPUs (Intel Xeon).", "Together these used 28 vCPU-hours."]}}